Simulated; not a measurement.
{"formula": "Sr3Zn3In", "space_group": "C2/m", "property": "magnetic ground state among collinear orders", "method": {"name": "r²SCAN", "program": "dft", "known_error": "On metals with no moment on V to Ni or in an f shell in our tests, it told rightly whether a magnet has a net moment or is an antiferromagnet in 4 of 7, gave moments to 7 of 18 that have no magnetic order, and made weak magnets' moments several times too large. Its competing phases and elements may have used any of our builds. Put on one zero, their energies agreed within 0.13 meV per atom in nine of ten, but about one magnetic run in fifty ended in another state."}, "notes": ["The moments are spins alone, and a site's is that within a sphere whose radius is about 0.4 of its atom's shortest bond.", "A label such as Sr2 counts that element's sites, in the structure's order.", "The polarisation is averaged over about 0.1 eV."], "caution": "Some of these results are doubtful; see the notes after them.", "structure": {"cell": {"a": 11.497, "b": 4.798, "c": 15.9, "beta": 110.21}, "sites": [["Sr", "4i", 0.0432, 0, 0.3882], ["Sr", "4i", 0.1059, 0, 0.9228], ["Sr", "4i", 0.2598, 0, 0.2316], ["Zn", "4i", 0.3756, 0, 0.4607], ["Zn", "4i", 0.4105, 0, 0.9223], ["Zn", "4i", 0.4412, 0, 0.7711], ["In", "4i", 0.2494, 0, 0.6047]], "relaxed_in": "r²SCAN", "starting_structure": "a guess, made by putting other elements into a known structure and scaling its cell"}, "values": {"magnetic_order": "ferromagnetic", "kind_of_order_is_decided_in_this_method": false, "net_moment_μB_per_formula_unit": 0.37, "magnetisation_T": 0.021, "site_moments_μB": {"Sr2": 0.03}, "spin_polarisation_at_fermi_level_percent": 2, "list_of_orders": [{"order": "parallel spins", "energy_meV_per_magnetic_atom": 0}, {"order": "no moments", "energy_meV_per_magnetic_atom": 5.4}]}, "ground_state": {"method": "r²SCAN", "program": "dft", "energy_above_hull_meV_per_atom": 32}, "notes_on_the_results": {"notes": ["By their coarse meshes of k-points, the list's energies can be several meV off.", "Another structure of this formula, one from Alexandria in space group Cmcm, lies 16 meV per atom below the crystal.", "The magnetic order is undecided, since no order with opposed spins was tried. The values are for parallel spins. DFT often gives a metal weak moments that the real one lacks, so this one's may not be real.", "This is the lowest state found from two collinear starts. The list's distances and energies, per magnetic atom, are from rougher runs with fewer k-points, on the structure relaxed from parallel spins. With the full k-points, and relaxed only where that promised a gain, the best other state lies 2.1 meV per magnetic atom higher. Most of the moment lies outside the spheres of the atoms that count as magnetic, so these energies aren't couplings between those atoms' spins. The atoms that count as magnetic here are 2/3 of the Sr."]}}